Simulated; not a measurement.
{"formula": "BaSrMg2Ge2", "space_group": "P4mm", "property": "band gap", "method": {"name": "HSE06, without phonons or spin–orbit coupling", "program": "dft", "known_error": "In our tests HSE06 closed several narrow gaps, of up to 0.3 eV, and an optical one of 0.75 eV. A zero can also be false where the real crystal has a lower symmetry."}, "structure": {"cell": {"a": 4.617, "c": 7.762}, "sites": [["Ba", "1a", 0, 0, 0], ["Sr", "1b", 0.5, 0.5, 0.3253], ["Mg", "2c", 0.5, 0, 0.656], ["Ge", "1a", 0, 0, 0.4428], ["Ge", "1b", 0.5, 0.5, 0.865]], "relaxed_in": "r²SCAN", "starting_structure": "a calculated one from the Open Quantum Materials Database"}, "values": {"band_gap_eV": 0.0}, "ground_state": {"method": "r²SCAN", "program": "dft", "energy_above_hull_meV_per_atom": 8, "band_gap_eV": 0.0, "magnetic_order": "none"}, "notes_on_the_results": {"notes": ["The valence and conduction bands overlap, by at least 0.26 eV."]}, "run_times": {"this_property": ["HSE06 single point with band energies (6 atoms, 108 k-points, bands at 4 k-points): 64 s on 16 vCPUs (AMD EPYC)."]}}